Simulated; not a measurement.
{"formula": "KDy(C2O4)(SO4)·H2O", "space_group": "P2_1/c", "property": "refractive index and optical absorption", "method": {"name": "r²SCAN+rVV10 by independent particles, moved to HSE06's gap, without excitons, local fields, phonons or spin–orbit coupling", "program": "our DFT code", "known_error": "We have no test with 4f electrons held in the core, and in our tests on 54 other crystals with direct gaps over 1.2 eV, it missed the refractive index measured below the gap by 3% on average."}, "notes": ["The 4f electrons of Dy are held in the core, so every transition from or to them is missing, and the real crystal can absorb light below these onsets.", "The remaining notes are on the crystal's structure and ground state.", "Dy is calculated as trivalent, with its 4f electrons held in the core, so their moment and levels are left out. Its PAW file is pslibrary's, regenerated with an added f projector that was set by agreement with VASP.", "The gap in r²SCAN+rVV10 is usually too narrow, but the 4f levels that are left out, above all Pr's and Tb's, can really lie inside a wide gap, and make the real one narrower still."], "values": {"refractive_index_at_long_wavelengths": 1.64, "electronic_permittivity": 2.7, "refractive_index_at_589_nm": 1.66, "refractive_index_at_589_nm_by_polarisation": {"at 4° from a": 1.64, "along b": 1.66, "nearly perpendicular to the ab plane": 1.68}, "birefringence_at_long_wavelengths": 0.041, "birefringence_at_589_nm": 0.047, "abbe_number": 58, "onset_of_direct_absorption_at_1_per_μm_eV": 5.21, "onset_above_band_gap_eV": 0.16, "onset_of_direct_absorption_at_10_per_μm_eV": 6.46, "direct_absorption_at_589_nm_per_μm": 0, "efficiency_of_an_ideal_solar_cell_0.5_μm_thick_by_direct_absorption_percent": 0.0}, "structure": {"cell": {"a": 6.497, "b": 8.448, "c": 14.424, "beta": 112.99}, "sites": [["K", "4e", 0.0375, 0.1515, 0.3027], ["Dy", "4e", 0.3304, 0.244, 0.5858], ["H", "4e", 0.0345, 0.4634, 0.4213], ["H", "4e", 0.2696, 0.0334, 0.9172], ["C", "4e", 0.3659, 0.5332, 0.733], ["C", "4e", 0.4113, 0.0376, 0.7791], ["S", "4e", 0.2636, 0.6655, 0.0274], ["O", "4e", 0.0531, 0.7427, 0.9611], ["O", "4e", 0.1767, 0.093, 0.945], ["O", "4e", 0.2167, 0.0521, 0.1707], ["O", "4e", 0.2466, 0.0069, 0.5034], ["O", "4e", 0.2626, 0.1278, 0.723], ["O", "4e", 0.3024, 0.689, 0.1336], ["O", "4e", 0.3481, 0.6089, 0.804], ["O", "4e", 0.3941, 0.554, 0.3449], ["O", "4e", 0.4502, 0.7364, 0.0073]], "relaxed_in": "r²SCAN+rVV10", "starting_structure": "a measured one from the Crystallography Open Database"}, "ground_state": {"method": "r²SCAN+rVV10", "program": "our DFT code", "energy_above_hull_meV_per_atom": 14, "magnetic_order_without_4f_moments": "none"}, "notes_on_the_results": {"notes": ["Every transition is moved up by 1.30 eV, which makes the least direct gap 5.06 eV, as in HSE06. That is also its band gap.", "The transition across r²SCAN+rVV10's least direct gap, at Γ, is forbidden or nearly so: its Kane energy 2|p|²/m is under 0.01 eV. The first transition at that point whose mean Kane energy is 1 eV or more lies 1.51 eV higher.", "Some polarisation reaches 1 per μm at 5.19 eV, and at 5.46 eV all of them do, a spread of 0.27 eV. The first polarisation lies along b and the last at 16° from a, 90° apart.", "Up to 12 eV, the mean ε₂, smoothed by 0.1 eV, has 5 peaks, of which the lowest in energy and the most prominent are 0.43 at 5.7 eV, 1.7 at 7.0 eV, 2.7 at 9.6 eV and 3.2 at 10.2 eV.", "The onsets share the error of HSE06's gap. In our tests on crystals other than halides to which it gave 4 to 6 eV, HSE06 missed 14 measured band gaps by 0.4 eV on average, nearly always too narrow, and 28 edges of absorption by as much, either way."]}, "run_times": {"this_property": ["Our DFT code, HSE06 single point with band energies (64 atoms, 12 k-points, bands at 6 k-points): 7.9 min on 32 vCPUs (Intel Xeon).", "Our DFT code, r²SCAN+rVV10 single point with independent-particle optics (64 atoms, 30 k-points, 367 bands, k·p interpolation between the k-points): 98 s on 16 vCPUs (Intel Xeon).", "Our DFT code, r²SCAN+rVV10 single point with independent-particle optics (64 atoms, 30 k-points, 1 k-point for the optics, 121 empty bands): 48 s on 16 vCPUs (Intel Xeon).", "Together these used 4.9 vCPU-hours."]}}